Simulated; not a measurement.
{"formula": "RhPt6Cu", "space_group": "C2/m", "property": "plasma frequency and Fermi velocity", "method": {"name": "r²SCAN", "program": "The DFT code and BoltzTraP2 26.3.1", "known_error": "In our tests on 28 metals, its plasma frequencies missed the measured ones by 13% in the median and were mostly too high, most of all in the magnets Fe and FeSn, at 1.7 and 2.6 times the measured."}, "notes": ["BoltzTraP2 interpolated the bands from 10918 irreducible k-points. The sums over the Fermi surface are at 300 K, without spin–orbit coupling. The plasma frequency is Drude's, unscreened. All electrons are taken to have one mean free path λ, which isn't calculated. Correlations that make electrons heavier are left out.", "These are the figures of the magnetic order that is given, and can change much with that order.", "The remaining notes are on the crystal's structure and ground state.", "The magnetic orders were compared without spin–orbit coupling, which is strong on Rh, and can change which is lowest.", "r²SCAN can give a metal moments that are too large, or that the real one lacks, and can choose the wrong order."], "values": {"plasma_frequency_eV": 4.43, "rms_fermi_velocity_1e5_m_per_s": 2.9, "resistivity_times_mean_free_path_1e-16_ohm_m2": 8.53, "lowest_plasma_frequency_eV": 4.3, "highest_plasma_frequency_eV": 4.51, "resistivity_times_mean_free_path_along_best_axis_1e-16_ohm_m2": 8.15, "resistivity_times_mean_free_path_along_worst_axis_1e-16_ohm_m2": 9.01, "spin_polarisation_of_current_percent": 19}, "structure": {"cell": {"a": 8.712, "b": 3.889, "c": 7.772, "beta": 116.6}, "sites": [["Rh", "2a", 0, 0, 0], ["Pt", "4i", 0.2479, 0, 0.8709], ["Pt", "4i", 0.2501, 0, 0.378], ["Pt", "4i", 0.4993, 0, 0.2521], ["Cu", "2c", 0, 0, 0.5]], "relaxed_in": "r²SCAN", "starting_structure": "a calculated one from the Alexandria database"}, "ground_state": {"method": "r²SCAN", "program": "dft", "energy_above_hull_meV_per_atom": 28, "magnetic_order": "ferromagnetic"}, "notes_on_the_results": {"notes": ["The plasma frequency is 4.51 eV at 19° from c, 4.47 along b and 4.30 at 19° from the normal to the bc plane, with a root mean square of 4.43.", "The resistivity times λ is 8.15 × 10⁻¹⁶ Ω m² along b, 8.48 at 5° from [10−1] and 9.01 at 2° from [101], with a harmonic mean of 8.53.", "The mean plasma frequency is 3.42 eV for the majority spin and 2.81 eV for the minority spin, which add in squares. In these sums the two spins have 0.62 and 0.69 states per eV and atom, with root-mean-square velocities of 3.25 and 2.55 × 10⁵ m/s. With one relaxation time, the current's spin polarisation is 19%, in favour of the majority spin."]}, "run_times": {"this_property": ["r²SCAN single point with band energies, 38 runs (8 atoms, 810 k-points, spin-polarised): from 34 s (bands at 454 k-points) to 83 s (bands at 520 k-points) on 16 vCPUs, summing to 33 min.", "BoltzTraP2, band interpolation and Boltzmann transport, 3 runs (8 atoms): from 14 s (18 bands, 163 irreducible k-points) to 23 s (19 bands, 1,363 irreducible k-points) on 4 vCPUs (AMD EPYC), summing to 54 s.", "BoltzTraP2, band interpolation and Boltzmann transport, 2 runs (8 atoms, 19 bands): 49 s (3,727 irreducible k-points) and 6.2 min (10,918 irreducible k-points) on 32 vCPUs (AMD EPYC).", "Together these used 13 vCPU-hours."]}}